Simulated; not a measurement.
{"formula": "ZrCrB2", "space_group": "Amm2", "property": "electric field gradients and quadrupole couplings", "method": {"name": "r²SCAN", "program": "dft", "known_error": "In our tests on 74 crystals, 83 quadrupole couplings of various elements lay typically 10% from the measured ones, and within 25% four times in five, though small ones can be far off."}, "notes": ["The gradients are for atoms at rest. Vzz is the tensor's principal value of largest size. A coupling is the size of eQVzz/h, for the isotope's tabulated quadrupole moment Q (Stone, IAEA, INDC(NDS)-0833, 2021). A site's number counts its element's sites in the structure's order.", "The remaining notes are on the crystal's structure and ground state.", "r²SCAN puts the magnetic metals Cr, Fe and Co too low in energy beside many of their compounds, so one that has been made can seem unstable, most of all where that element is among its competing phases."], "caution": "Some of these results are doubtful; see the notes after them.", "structure": {"cell": {"a": 3.081, "b": 3.148, "c": 8.94}, "sites": [["Zr", "2a", 0, 0, 0], ["Cr", "2b", 0.5, 0, 0.284], ["B", "2a", 0, 0, 0.717], ["B", "2b", 0.5, 0, 0.621]], "relaxed_in": "r²SCAN", "starting_structure": "a guess, made by putting other elements into a known structure and scaling its cell"}, "values": {"sites": {"Zr": {"Vzz_1e21_V_per_m2": 2.9, "asymmetry": 0.9, "isotope": "91Zr", "quadrupole_coupling_size_MHz": 12.4, "highest_NQR_line_MHz": 3.32}, "Cr": {"Vzz_1e21_V_per_m2": 2.11, "asymmetry": 0.29, "isotope": "53Cr", "quadrupole_coupling_size_MHz": 7.65, "highest_NQR_line_MHz": 3.88}, "B1": {"Vzz_1e21_V_per_m2": -0.25, "asymmetry": 0.74, "Vzz_axis": "along c", "isotope": "11B", "quadrupole_coupling_size_MHz": 0.247, "highest_NQR_line_MHz": 0.134}, "B2": {"Vzz_1e21_V_per_m2": 0.42, "asymmetry": 0.23, "Vzz_axis": "along c", "isotope": "11B", "quadrupole_coupling_size_MHz": 0.413, "highest_NQR_line_MHz": 0.208}}}, "ground_state": {"method": "r²SCAN", "program": "dft", "energy_above_hull_meV_per_atom": 276, "magnetic_order": "none"}, "notes_on_the_results": {"notes": ["By Löwdin's projections, B1's p orbital along the axis of Vzz holds 0.93 electrons, and the two across it 0.86 each on average; B2's p orbital along the axis of Vzz holds 0.90 electrons, and the two across it 0.87 each on average. These counts move charge from anions to cations, so they compare only between sites with like neighbours, and to about 0.03 electron. In our tests an imbalance of under 0.2 electron followed the gradient poorly.", "At Zr and Cr, a coarser mesh of k-points may change the gradient by up to a quarter, or by 0.04 × 10²¹ V/m² where it is small.", "Where the asymmetry is near 1, Vzz's sign and axis say little."]}, "run_times": {"this_property": ["r²SCAN single point with electric field gradients, 2 runs (4 atoms): 13 s (8,748 k-points) and 34 s (23,322 k-points) on 16 vCPUs (AMD EPYC).", "r²SCAN single point (4 atoms, 4,800 k-points): 36 s on 4 vCPUs (AMD EPYC).", "Together these used 15 vCPU-minutes."]}}